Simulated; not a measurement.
{"formula": "Si(CN2)2", "space_group": "Pn-3m", "property": "point defect", "of": {"defect": "interstitial Cu"}, "method": {"name": "r²SCAN supercell at one k-point, searched from several starting structures in PBEsol, corrected for its size, and set against HSE06's band edges", "program": "VASP 6.6.1, with our DFT code for the band edges and the permittivity, and pydefect 0.10.1 for the correction", "known_error": "This sort of defect wasn't checked systematically, but donors' levels deeper than 0.1 eV were 0.4 eV from measured ones on average, and anion vacancies' 0.6 eV; formation energies were 0.5 eV off for Schottky and Frenkel pairs, nearly all in halides, and a like calculation of neutral oxygen vacancies was 0.8 eV off."}, "notes": ["Each charge's spin was chosen in PBEsol, at a k-point that splits degenerate levels, so a higher one may be the true one. Only its likeliest places were calculated, so a lower one may have been missed. Only the nearest neighbours are listed, so longer bonds may be left out.", "The remaining notes are on the crystal's structure and ground state.", "The gap in r²SCAN is typically 20 to 30% too narrow, by our tests."], "caution": "Some of these results are doubtful; see the notes after them.", "values": {"stable_charges": null, "transition_levels": null, "formation_energy_with_fermi_level_at_valence_band_top_eV": null, "formation_energy_with_fermi_level_in_mid_gap_eV": null}, "structure": {"origin_choice": 2, "cell": {"a": 6.641}, "sites": [["Si", "2a", 0.25, 0.25, 0.25], ["C", "4b", 0, 0, 0], ["N", "8e", 0.1043, 0.1043, 0.1043]], "relaxed_in": "r²SCAN", "starting_structure": "a calculated one from the Materials Project"}, "ground_state": {"method": "r²SCAN", "program": "our DFT code", "energy_above_hull_meV_per_atom": 222, "magnetic_order": "none"}, "notes_on_the_results": {"notes": ["The perfect crystal gains by a distortion that a defect or a carrier set off in another calculation, so it is probably unstable at 0 K, and these numbers are for the undistorted form.", "Charges from +3 to −3 were calculated, in a supercell of 56 atoms whose images lie 11.5 Å apart. There, at one mean-value k-point, away from Γ, VASP relaxed 23 defect structures with PBEsol, and then, with r²SCAN, the best at each charge that the defect held. A relaxation stops, often at its first step in the second functional, once it is predicted to gain under 4 meV more in the first or 8 meV in the second, and that gain is counted. One that runs out of steps may have up to 50 meV left. The size correction (after Kumagai and Oba) uses a static permittivity of 4.5.", "The band edges are HSE06's, by our DFT code, 5.6 eV apart. Aligned by the mean electrostatic potential, HSE06's valence-band top lies 0.55 eV below r²SCAN's, and its conduction-band bottom 0.19 eV above r²SCAN's, whose gap is 4.82 eV with the supercell's settings. Unless it is said below, a deep level stays put while those edges move, so its depth changes by that edge's shift.", "The defect's levels aren't settled, since at a charge of +3, +1, −1 and −2 the whole cell rearranged. Started from the same rearrangement, the perfect supercell gains nothing that matters in PBEsol, so the rearrangement is the defect's own, and reaches too far for this cell.", "The study goes on without counting those runs of the defect, so none of the numbers below is settled. As the Fermi level rises through the gap, the defect's charge goes from +1 to 0, then −1, then −2, then −3. (+1/0) lies 3.39 eV above the valence-band top and 2.17 eV below the conduction-band bottom. (0/−1) lies 4.30 eV above the valence-band top and 1.27 eV below the conduction-band bottom. (−1/−2) lies 5.14 eV above the valence-band top and 0.42 eV below the conduction-band bottom. (−2/−3) lies 5.22 eV above the valence-band top and 0.35 eV below the conduction-band bottom.", "At a charge of +1, it has 2 N at 1.92 Å. At a charge of 0, with one unpaired electron and 60% of the atoms' spin on one C, it has 2 N at 1.89 to 1.93 Å. At a charge of −1, it has 1 N at 2.17 Å, 1 Si at 2.33 Å and 1 C at 2.58 Å. At a charge of −2, with one unpaired electron and 56% of the atoms' spin on one C, it has 1 N at 2.10 Å and 1 Si at 2.36 Å, and 3 N atoms have moved 0.6 to 0.8 Å off their sites. At a charge of −3, it has 1 N at 1.89 Å and 1 Si at 2.24 Å, and one N atom has moved 1.3 Å towards it.", "Formation energy, not settled: 2.19 eV with the Fermi level in mid-gap (−0.59 eV at the valence-band top and 0.77 eV at the conduction-band bottom), under the conditions of growth that favour the defect most, with a chemical potential, counted from the element at 0 K, of 0.00 eV for Cu, in equilibrium with elemental Cu. Where the energy is below zero, the defect would form until it had moved the Fermi level.", "At a charge of 0 the defect can capture a hole from the valence-band top, which frees 3.39 eV. Its luminescence isn't settled, since its levels aren't, so these numbers are only for information. The atoms then move, by 2.6 amu^½ Å in mass-weighted distance, and give 1.93 eV to phonons, so the emission peaks at 1.46 eV. Of that relaxation, 0.30 eV is the correction for the cell's size, mostly for the ions' polarisation beyond it. The motion and its forces are only those within the cell. By the forces that set off that motion, the phonons' mean energy is 101 meV, and so the Huang–Rhys factor is 19. That makes the band 1.04 eV wide at half its height in the cold, and 1.06 eV at 300 K. The two states' parabolas cross 0.28 eV up, which is the classical barrier to capture without light. Any error in HSE06's gap passes into these energies.", "At a charge of +3, +1, −1, −2 and −3 at least one starting structure didn't settle, or rearranged the whole cell, and is left out. Where Cu has a partly filled d or f shell, its levels are less sure, since r²SCAN misplaces such a shell.", "These further numbers aren't settled. States at a charge of +3, +1, −1 and −2 aren't counted, since the whole cell rearranged. If they are counted, then by r²SCAN's own states, at +3, +2, +1, 0, −1, −2 and −3, (+1/0) lies 2.04 eV below the conduction-band bottom, (0/−1) lies 1.64 eV below the conduction-band bottom, (−1/−2) lies 0.47 eV below the conduction-band bottom and the uncounted state at a charge of +3 misses being stable by 1.82 eV. A carrier in a wide orbital is counted from its band edge there, and moves with it from r²SCAN to HSE06. The energy of so spread a hole depends on the cell. At its one k-point, the perfect crystal's highest filled level lies 0.17 eV below the valence-band top. The formation energy in mid-gap is then 2.06 eV, under the conditions of growth that favour the defect most."]}, "run_times": {"this_property": ["Our DFT code, r²SCAN single point (14 atoms, 32 k-points): 8 s on 4 vCPUs (Intel Xeon Platinum 8375C).", "Our DFT code, HSE06 single point with band energies (14 atoms, 3×3×3 k-mesh, bands at 5 k-points): 19 s on 16 vCPUs (AMD EPYC).", "Our DFT code, r²SCAN single point with band energies (14 atoms, 54 k-points, bands at 4 k-points): 4 s on 4 vCPUs (Intel Xeon 6975P-C).", "Our DFT code, r²SCAN DFPT Γ-point phonons, permittivity and Born charges with their ground state (14 atoms, 32 k-points, further k-points of its own for the field's response): 32 s on 4 vCPUs (Intel Xeon 6975P-C).", "pydefect, finite-size charge corrections, 33 runs: 2 to 3 s each on 4 vCPUs, summing to 70 s.", "Its runs, timed or not, include those on the perfect crystal, and any on an element, but not those behind its hull of competing phases."]}}